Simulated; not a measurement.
{"formula": "CaEuRh2In4", "space_group": "Amm2", "property": "orbital make-up of the electronic states", "method": {"name": "r²SCAN, with Löwdin's projections of the states", "program": "our DFT code", "known_error": "In our tests on 61 crystals, our DFT code and VASP agreed within 0.05 eV on a centre and 1 point on a share nine times in ten, but another choice of orbitals often changes a share by 10 to 60% of itself, and typically moves a centre by 0.1 eV, or by 0.3 for an early metal's d and 0.7 for a metal's p."}, "notes": ["Our DFT code projects the states on free atoms' orbitals, made orthogonal by Löwdin's method, and our own script averages over energy, so counts and shares are approximate.", "A shell's centre is the mean energy of the middle 80% of its filled states, over all its element's atoms, and its marks are the means around their 10% and 90% points. Its count includes its share of the bonds, so a formally empty shell has one too.", "Energies are from the Fermi level, and states are counted down to −12 eV, or −17 for Eu 5d, In 5s and In 5p. A shell may have gaps between its marks, so its centre is a mean and needn't be a level. Weight in a distant band can pull a mark far out, and the centre too.", "Densities of states are of both spins, and are converged to about 5%, except beside narrow peaks and in dips. Those at the Fermi level are averaged over about 0.1 eV, so beside a steep edge they take in its tail.", "The rest of the states lies in shells that aren't named, such as most elements' outer s, or in no orbital, as between the atoms. Most metals' empty p shells aren't projected on, so their neighbours' counts and shares take in part of that weight.", "The empty d shell of Ca is projected on for the shares, and not for the counts.", "The d shells of Ca and Eu are wide enough to take in part of the neighbours' states, so their weight in the filled states and at the Fermi level can be too high.", "These states are calculated without spin–orbit coupling, which would split Eu 4f and In 5p.", "The remaining notes are on the crystal's structure and ground state.", "r²SCAN puts Eu's filled 4f levels too high, which narrows the gap of a compound of divalent Eu or closes it, and its volume can be 5% too small. It also binds trivalent Eu too weakly, by about 0.6 eV for each Eu atom beyond its usual error, in our test against measurement.", "r²SCAN can choose the wrong magnetic order in a metal."], "caution": "The crystal's structure or ground state is in some doubt; see the notes after the results.", "values": {"filled_shells": {"Eu 5d": {"electrons_per_atom": 1.7, "centre_eV": -2.89, "lower_mark_eV": -6.6, "upper_mark_eV": -0.5}, "Eu 4f": {"electrons_per_atom": 6.8, "centre_eV": -0.36, "lower_mark_eV": -0.6, "upper_mark_eV": -0.2}, "Rh 4d": {"electrons_per_atom": 8.6, "centre_eV": -2.08, "lower_mark_eV": -3.4, "upper_mark_eV": -1.0}, "In 5s": {"electrons_per_atom": 1.1, "centre_eV": -5.85, "lower_mark_eV": -7.9, "upper_mark_eV": -2.1}, "In 5p": {"electrons_per_atom": 2.1, "centre_eV": -2.71, "lower_mark_eV": -6.3, "upper_mark_eV": -0.5}}, "states_at_the_fermi_level_per_eV_per_atom": 0.6, "mean_states_per_eV_per_atom_in_ranges_from_the_fermi_level": {"−1.5 to 0 eV": 1.16, "−0.3 to 0 eV": 1.2, "0 to 0.3 eV": 0.51, "0 to 1.5 eV": 0.42}, "shares_at_the_fermi_level_percent": {"In 5p": 34, "Eu 4f": 24, "Rh 4d": 19, "Eu 5d": 8, "Ca 3d": 6, "In 5s": 4, "the rest": 5}, "states_at_the_fermi_level_per_eV_per_atom_of_its_element": {"Ca 3d": 0.27, "Eu 5d": 0.39, "Eu 4f": 1.16, "Rh 4d": 0.47, "In 5s": 0.051, "In 5p": 0.41}}, "structure": {"cell": {"a": 8.013, "b": 4.331, "c": 10.396}, "sites": [["Ca", "2a", 0, 0, 0], ["Eu", "2b", 0.5, 0, 0.1264], ["Rh", "2a", 0, 0, 0.2801], ["Rh", "2b", 0.5, 0, 0.8468], ["In", "4c", 0.1954, 0, 0.7128], ["In", "4c", 0.2993, 0, 0.4138]], "relaxed_in": "r²SCAN", "starting_structure": "a calculated one from the Open Quantum Materials Database"}, "ground_state": {"method": "r²SCAN", "program": "our DFT code", "energy_above_hull_meV_per_atom": 2, "magnetic_order": "antiferromagnetic", "kind_of_order_is_decided_in_this_method": false}, "notes_on_the_results": {"notes": ["Within 1.5 eV of the Fermi level the density of states, per eV and atom and averaged over about 0.1 eV, is highest (3.41) at −0.35 eV. It stays above half of that from −0.47 to −0.23 eV. Within 1.5 eV of the Fermi level it is lowest (0.24) at the upper end of that range.", "The remaining notes are on the crystal's structure and ground state.", "The magnetic order is undecided, since the lowest states are too close to rank with confidence."]}, "run_times": {"this_property": ["Our DFT code, r²SCAN single point with density of states, 2 runs (16 atoms, 243 k-points, 1,156-point k-mesh for the density of states, spin-polarised): 4.4 to 4.6 min each on 16 vCPUs (Intel Xeon).", "Of these, the runs added for the analysis of the shells (methods run: r²SCAN) used 70 vCPU-minutes.", "Of these, the runs added for the analysis of the Fermi level (methods run: r²SCAN) used 73 vCPU-minutes.", "A calculation may also rest on runs that weren't added for it."]}}